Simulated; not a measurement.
{"formula": "CsLuP2O7", "space_group": "P2_1/c", "property": "effective masses", "method": {"name": "r²SCAN without spin–orbit coupling or phonons, as the bare bands' conductivity masses, averaged over each edge's carriers at 300 K", "program": "The DFT code and BoltzTraP2 26.3.1", "known_error": "We have no test on bands as narrow as its holes', whose masses depend strongly on the functional, and whose real carriers often hop as small polarons, while in our tests the electrons' masses of 12 semiconductors were 8% off HSE06's."}, "notes": ["A carrier's mass is the harmonic mean over directions.", "The distance to the next band is the least at one k-point, among the states within 0.1 eV of the edge.", "A density-of-states mass gives the effective density of states at 300 K, and can lie under the conductivity mass where a band isn't parabolic.", "r²SCAN puts lutetium's filled 4f level too high, so it may form the valence top here or mix into it, where a real crystal's doesn't.", "Coordinates of k are in the reciprocal axes of the conventional cell.", "The remaining notes are on the crystal's structure and ground state.", "The gap in r²SCAN is typically 20 to 30% too narrow, by our tests."], "values": {"electron_mass_mₑ": 0.5, "electron_masses_by_direction_mₑ": {"along [10−1]": 0.47, "along b": 0.49, "at 6° from [101]": 0.53}, "electron_density_of_states_mass_mₑ": 0.49, "effective_density_of_conduction_states_at_300_K_per_cm3": 8.7e+18, "conduction_bottom_at": "Γ", "distance_to_the_next_conduction_band_eV": 1.06, "hole_mass_mₑ": 16, "hole_masses_by_direction_mₑ": {"at 19° from the normal to the ab plane": 11, "along b": 12, "at 19° from a": 48}, "hole_density_of_states_mass_mₑ": 9.9, "effective_density_of_valence_states_at_300_K_per_cm3": 7.9e+20, "valence_top_at": "zone-boundary point k = (0.5, 0, 0)", "distance_to_the_next_valence_band_eV": 0.0}, "structure": {"cell": {"a": 7.898, "b": 10.751, "c": 8.74, "beta": 104.49}, "sites": [["Cs", "4e", 0.1967, 0.1917, 0.0515], ["Lu", "4e", 0.2371, 0.5996, 0.2552], ["P", "4e", 0.1313, 0.5956, 0.8251], ["P", "4e", 0.4252, 0.6292, 0.6835], ["O", "4e", -0.0016, 0.0019, 0.769], ["O", "4e", 0.0863, 0.727, 0.7624], ["O", "4e", 0.1523, 0.5857, 0.0006], ["O", "4e", 0.3186, 0.559, 0.7947], ["O", "4e", 0.3246, 0.6044, 0.5148], ["O", "4e", 0.395, 0.0695, 0.773], ["O", "4e", 0.4371, 0.7341, 0.2286]], "relaxed_in": "r²SCAN", "starting_structure": "a calculated one from the Materials Project"}, "ground_state": {"method": "r²SCAN", "program": "dft", "energy_above_hull_meV_per_atom": 0, "magnetic_order": "none"}, "run_times": {"this_property": ["r²SCAN single point with band energies, 7 runs (44 atoms, 16 k-points): from 12 s (bands at 1 k-point) to 2.0 min (bands at 320 k-points) on 16 vCPUs (AMD EPYC), summing to 7.9 min.", "BoltzTraP2, band interpolation and Boltzmann transport (44 atoms, 11 bands, 403 irreducible k-points): 14 s on 4 vCPUs (Intel Xeon).", "Together these used 2.1 vCPU-hours."]}}